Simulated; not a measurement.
{"formula": "ZrCo4Ga3", "space_group": "R-3m", "property": "magnetic ground state among collinear orders", "method": {"name": "r²SCAN", "program": "our DFT code", "known_error": "On metals of V to Ni other than oxides and halides in our tests, it told rightly whether a magnet has a net moment or is an antiferromagnet in 82 of 96, made strong magnets' net moments 14% too large on average, and gave moments to 13 of 22 that have no magnetic order. Its competing phases and elements may have used any of our builds. Put on one zero, their energies agreed within 0.13 meV per atom in nine of ten, but about one magnetic run in fifty ended in another state."}, "notes": ["The moments are spins alone, and a site's is that within a sphere whose radius is about 0.4 of its atom's shortest bond.", "A label such as Co1 counts that element's sites, in the structure's order.", "r²SCAN puts the magnetic metals Cr, Fe and Co too low in energy beside many of their compounds, so one that has been made can seem unstable, most of all where that element is among its competing phases.", "Plain r²SCAN's moments in the antiferromagnetic metals that we tested were about right where the measured ones are large, but 1 to 2 μB too high where those are about 2 μB or less. Plain r²SCAN also gives moments, small or large, to many metals that have no magnetic order."], "caution": "Some of these results are doubtful; see the notes after them.", "structure": {"cell": {"a": 4.169, "c": 20.473}, "sites": [["Zr", "3a", 0, 0, 0], ["Co", "6c", 0, 0, 0.1279], ["Co", "6c", 0, 0, 0.3804], ["Ga", "3b", 0, 0, 0.5], ["Ga", "6c", 0, 0, 0.2497]], "relaxed_in": "r²SCAN", "starting_structure": "a calculated one from the Alexandria database"}, "values": {"magnetic_order": "antiferromagnetic", "kind_of_order_is_decided_in_this_method": true, "net_moment_μB_per_formula_unit": 0.0, "site_moments_μB": {"Co1": [0.95, -0.95], "Co2": [1.06, -1.06]}, "list_of_orders": [{"order": "the ground state's order (spins opposed in 1/3 of the Co1–Co1 pairs at 2.87 Å, 1/3 of the Co1–Co2 pairs at 2.92 Å and 1/3 of the Co2–Co2 pairs at 3.07 Å)", "energy_meV_per_magnetic_atom": -26}, {"order": "spins opposed in 2/3 of the Co1–Co1 pairs at 2.87 Å, 1/3 of the Co1–Co2 pairs at 2.92 Å and 1/3 of the Co2–Co2 pairs at 3.07 Å", "energy_meV_per_magnetic_atom": -0.9}, {"order": "parallel spins (0.7 μB on Co)", "energy_meV_per_magnetic_atom": 0}, {"order": "spins opposed in all of the Co1–Co1 pairs at 2.87 Å, none of the Co1–Co2 pairs at 2.92 Å and none of the Co2–Co2 pairs at 3.07 Å", "energy_meV_per_magnetic_atom": 7.1}]}, "ground_state": {"method": "r²SCAN", "program": "our DFT code", "energy_above_hull_meV_per_atom": 48}, "repeats": [{"of": "relaxation and ground state", "report": ["VASP relaxed ZrCo₄Ga₃ again in r²SCAN, from our DFT code's structure but with its own starting spins, with VASP's own PAW files and energies of the elements. Our DFT code's values are in brackets.", "It has space group R-3m, with a = 4.171 Å (4.169 Å), c = 20.469 Å (20.473 Å), and no atom shifted by more than 0.002 Å within the cell.", "Formation energy: −0.264 eV per atom (−0.268).", "Volume: 12.85 Å³ per atom (12.84).", "Gap: 0.00 eV (0.00).", "Net moment: 0.00 μB per formula unit (0.00).", "Largest site moment: 1.07 μB (1.06).", "Magnetism: antiferromagnetic, with no net moment. Spins are opposed in 1/3 of the Co1–Co1 pairs at 2.88 Å and in 1/3 of the Co1–Co2 pairs at 2.92 Å. The moments within atomic spheres, whose radii are about 0.4 of each atom's shortest bond and so grow with it, are Co1 ±0.97, Co2 ±1.07 μB.", "This is the lowest state found from 19 collinear starts. On the structure relaxed from parallel spins, rougher runs with fewer k-points give the states these energies in meV per Co, by the share of pairs that are opposed: this order (1/3 of Co1–Co1 at 2.87 Å, 1/3 of Co1–Co2 at 2.92 Å and 1/3 of Co2–Co2 at 3.06 Å), −27; 2/3 of Co1–Co1 at 2.87 Å, 1/3 of Co1–Co2 at 2.92 Å and 1/3 of Co2–Co2 at 3.06 Å, −3.7; parallel (0.8 μB on Co), 0; all of Co1–Co1 at 2.87 Å, none of Co1–Co2 at 2.92 Å and none of Co2–Co2 at 3.06 Å, +3.1. With each relaxed and with the full k-points, this state lies 39 meV per Co below parallel spins. The list leaves out further states, from +13.6 up.", "This order strains the crystal by up to 2.5% and shifts atoms by up to 0.03 Å, which is averaged out in the structure above."], "run_times": {"this_calculation": ["VASP, r²SCAN single point, 8 runs (8 atoms, light settings): from 3.3 min (49 k-points, spin-polarised) to 51 min (392 k-points, spin-polarised) on 4 vCPUs, summing to 2.3 h.", "VASP, r²SCAN single point, 15 runs (spin-polarised): from 8.7 min to 2.5 h (both of those: 16 atoms, 196 k-points, light settings) on 16 vCPUs, summing to 15 h.", "The learned potential PET-OMat, finite-difference Hessian to precondition DFT's relaxation, 3 runs: from 9 s to 12 s (both of those: 16 atoms) on 4 vCPUs (AMD EPYC), summing to 33 s.", "VASP, r²SCAN relaxation (8 atoms, 196 k-points, spin-polarised, 2 steps): 24 min on 16 vCPUs (AMD EPYC).", "VASP, r²SCAN relaxation, 2 runs (16 atoms, spin-polarised): 35 min (96 k-points, 5 steps) and 60 min (240 k-points, 4 steps) on 32 vCPUs (AMD EPYC).", "VASP, r²SCAN single point with band energies (16 atoms, 240 k-points, bands at 184 k-points, spin-polarised): 2.6 h on 32 vCPUs (AMD EPYC).", "Together these used 391 vCPU-hours."]}}], "notes_on_the_results": {"notes": ["By their coarse meshes of k-points, the list's energies can be several meV off.", "Spins are opposed in 1/3 of the Co1–Co1 pairs at 2.88 Å and in 1/3 of the Co1–Co2 pairs at 2.92 Å.", "This is the lowest state found from 19 collinear starts. The list's distances and energies, per Co, are from rougher runs with fewer k-points, on the structure relaxed from parallel spins. With the two compared states relaxed and with the full k-points, this state lies 38 meV per Co below parallel spins. The list leaves out further states, from +14.6 up.", "In its magnetic order, a distortion strains the crystal by up to 2.5% and shifts atoms by up to 0.03 Å, which is averaged out in the structure that is given."]}}